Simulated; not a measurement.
{"series": "Loss of X from GaCl2X as a radical, in the gas", "what_changes": "the ligand X", "about": "These values are gathered from the members' own records, and the series may have further members that aren't given here. A pair of members is compared in the methods that have both. The methods disagree on it if two put it in opposite orders, each by more than any stated margin, and it's otherwise too close to tell if one is within that margin. Signs are counted likewise. A percentage is null where the mean size is within the margin. Agreement between methods doesn't show that they're right.", "quantities": [{"quantity": "the reaction's enthalpy at 298 K, in kJ/mol", "methods_and_checks": ["Single points, in Gaussian bases, on PBE0-D3(BJ) structures, with shared vibrational and spin–orbit terms. CCSD(T) is in a triple-zeta basis, with MP2's correction to quadruple zeta. A member may never have been made. The check that follows covers only the members that are marked as within it. On 36 measured main-group bond enthalpies (nearly all to H, halogens or alkyls, and none of them to Ga or In), ωB97M-V is off by a mean of 10 kJ/mol (3.1%), and passes the marks that were set beforehand."], "members": [{"member": "GaCpCl2 (X = Cp)", "ωB97M-V": 254.0, "PBE0-D3(BJ)": 254.0, "r²SCAN-D4": 246.0, "ωB97M(2)": 267.5, "CCSD(T)": 267.6}, {"member": "Ga(allyl)Cl2 (X = allyl, allyl)", "note": "The DFT code warned of allyl in CCSD(T) (reference not lowest), so that method's value is less sure.", "ωB97M-V": 241.8, "PBE0-D3(BJ)": 231.3, "r²SCAN-D4": 214.6, "ωB97M(2)": 250.9, "CCSD(T)": 251.7}, {"member": "GaHCl2 (X = H)", "ωB97M-V": 324.3, "PBE0-D3(BJ)": 310.5, "r²SCAN-D4": 314.1, "ωB97M(2)": 327.1, "CCSD(T)": 330.9}, {"member": "GaMeCl2 (X = Me)", "ωB97M-V": 315.6, "PBE0-D3(BJ)": 306.2, "r²SCAN-D4": 291.6, "ωB97M(2)": 321.2, "CCSD(T)": 320.1}, {"member": "GaEtCl2 (X = Et)", "ωB97M-V": 296.2, "PBE0-D3(BJ)": 285.5, "r²SCAN-D4": 271.1, "ωB97M(2)": 303.9, "CCSD(T)": 304.8}, {"member": "Ga(nPr)Cl2 (X = nPr, propyl)", "ωB97M-V": 301.8, "PBE0-D3(BJ)": 291.0, "r²SCAN-D4": 276.7, "ωB97M(2)": 309.4, "CCSD(T)": 310.6}, {"member": "Ga(iPr)Cl2 (X = iPr, isopropyl)", "ωB97M-V": 279.8, "PBE0-D3(BJ)": 267.4, "r²SCAN-D4": 253.3, "ωB97M(2)": 289.3, "CCSD(T)": 291.9}, {"member": "Ga(nBu)Cl2 (X = nBu, butyl)", "ωB97M-V": 304.1, "PBE0-D3(BJ)": 292.9, "r²SCAN-D4": 278.7, "ωB97M(2)": 310.7, "CCSD(T)": 312.0}, {"member": "Ga(iBu)Cl2 (X = iBu, isobutyl)", "ωB97M-V": 304.6, "PBE0-D3(BJ)": 293.6, "r²SCAN-D4": 278.8, "ωB97M(2)": 311.6, "CCSD(T)": 312.5}, {"member": "Ga(tBu)Cl2 (X = tBu, tert-butyl)", "ωB97M-V": 270.6, "PBE0-D3(BJ)": 255.4, "r²SCAN-D4": 242.3, "ωB97M(2)": 281.4, "CCSD(T)": 285.0}, {"member": "Ga(CH2tBu)Cl2 (X = CH2tBu, neopentyl)", "ωB97M-V": 308.2, "PBE0-D3(BJ)": 296.6, "r²SCAN-D4": 281.8, "ωB97M(2)": 314.9, "CCSD(T)": 315.6}, {"member": "Ga(CH2SiMe3)Cl2 (X = CH2SiMe3, trimethylsilylmethyl)", "ωB97M-V": 322.3, "PBE0-D3(BJ)": 313.6, "r²SCAN-D4": 298.9, "ωB97M(2)": 329.4, "CCSD(T)": 329.7}, {"member": "Ga(CH2Ph)Cl2 (X = CH2Ph, benzyl)", "ωB97M-V": 257.4, "PBE0-D3(BJ)": 247.6, "r²SCAN-D4": 232.0, "ωB97M(2)": 266.7, "CCSD(T)": 267.1}, {"member": "Ga(CF3)Cl2 (X = CF3, trifluoromethyl)", "ωB97M-V": 280.3, "PBE0-D3(BJ)": 260.0, "r²SCAN-D4": 253.9, "ωB97M(2)": 281.9, "CCSD(T)": 282.8}, {"member": "Ga(vinyl)Cl2 (X = vinyl, vinyl)", "ωB97M-V": 346.3, "PBE0-D3(BJ)": 335.1, "r²SCAN-D4": 321.1, "ωB97M(2)": 354.3, "CCSD(T)": 353.5}, {"member": "GaPhCl2 (X = Ph)", "ωB97M-V": 359.3, "PBE0-D3(BJ)": 346.8, "r²SCAN-D4": 331.4, "ωB97M(2)": 368.3, "CCSD(T)": 367.3}, {"member": "Ga(SiH3)Cl2 (X = SiH3, silyl)", "ωB97M-V": 287.9, "PBE0-D3(BJ)": 278.0, "r²SCAN-D4": 268.2, "ωB97M(2)": 290.4, "CCSD(T)": 291.0}, {"member": "Ga(SiMe3)Cl2 (X = SiMe3, trimethylsilyl)", "ωB97M-V": 308.0, "PBE0-D3(BJ)": 294.4, "r²SCAN-D4": 285.3, "ωB97M(2)": 309.0, "CCSD(T)": 310.0}, {"member": "Ga(SiCl3)Cl2 (X = SiCl3, trichlorosilyl)", "ωB97M-V": 276.9, "PBE0-D3(BJ)": 265.7, "r²SCAN-D4": 254.4, "ωB97M(2)": 281.8, "CCSD(T)": 283.5}, {"member": "Ga(GeH3)Cl2 (X = GeH3, germyl)", "ωB97M-V": 270.1, "PBE0-D3(BJ)": 269.5, "r²SCAN-D4": 261.5, "ωB97M(2)": 280.0, "CCSD(T)": 283.6}, {"member": "GaFCl2 (X = F)", "ωB97M-V": 500.8, "PBE0-D3(BJ)": 487.6, "r²SCAN-D4": 497.5, "ωB97M(2)": 506.5, "CCSD(T)": 509.8}, {"member": "GaCl2Br (X = Br)", "ωB97M-V": 334.6, "PBE0-D3(BJ)": 339.8, "r²SCAN-D4": 341.0, "ωB97M(2)": 348.2, "CCSD(T)": 350.2}, {"member": "GaCl2I (X = I)", "ωB97M-V": 267.9, "PBE0-D3(BJ)": 276.8, "r²SCAN-D4": 273.2, "ωB97M(2)": 284.5, "CCSD(T)": 286.3}, {"member": "GaCl2(NCO) (X = NCO, isocyanato)", "ωB97M-V": 395.4, "PBE0-D3(BJ)": 391.7, "r²SCAN-D4": 383.7, "ωB97M(2)": 407.7, "CCSD(T)": 407.6}, {"member": "GaCl2(NH2) (X = NH2, amido)", "ωB97M-V": 361.0, "PBE0-D3(BJ)": 349.3, "r²SCAN-D4": 341.0, "ωB97M(2)": 369.9, "CCSD(T)": 369.1}, {"member": "GaCl2(NHMe) (X = NHMe, methylamido)", "ωB97M-V": 330.2, "PBE0-D3(BJ)": 318.0, "r²SCAN-D4": 308.1, "ωB97M(2)": 342.0, "CCSD(T)": 344.2}, {"member": "GaCl2(NHEt) (X = NHEt, ethylamido)", "ωB97M-V": 331.6, "PBE0-D3(BJ)": 319.8, "r²SCAN-D4": 309.9, "ωB97M(2)": 344.0, "CCSD(T)": 346.9}, {"member": "GaCl2(NHiPr) (X = NHiPr, isopropylamido)", "ωB97M-V": 336.4, "PBE0-D3(BJ)": 324.5, "r²SCAN-D4": 314.7, "ωB97M(2)": 348.8, "CCSD(T)": 351.3}, {"member": "GaCl2(NHtBu) (X = NHtBu, tert-butylamido)", "ωB97M-V": 335.9, "PBE0-D3(BJ)": 323.0, "r²SCAN-D4": 312.5, "ωB97M(2)": 347.2, "CCSD(T)": 349.3}, {"member": "GaCl2(NMe2) (X = NMe2, dimethylamido)", "ωB97M-V": 306.5, "PBE0-D3(BJ)": 294.1, "r²SCAN-D4": 283.3, "ωB97M(2)": 320.4, "CCSD(T)": 324.1}, {"member": "GaCl2(NEtMe) (X = NEtMe, ethylmethylamido)", "ωB97M-V": 304.5, "PBE0-D3(BJ)": 292.3, "r²SCAN-D4": 281.2, "ωB97M(2)": 318.8, "CCSD(T)": 323.2}, {"member": "GaCl2(NEt2) (X = NEt2, diethylamido)", "ωB97M-V": 302.8, "PBE0-D3(BJ)": 290.7, "r²SCAN-D4": 279.3, "ωB97M(2)": 317.4, "CCSD(T)": 322.4}, {"member": "GaCl2(NiPr2) (X = NiPr2, diisopropylamido)", "ωB97M-V": 305.4, "PBE0-D3(BJ)": 292.1, "r²SCAN-D4": 279.4, "ωB97M(2)": 317.8, "CCSD(T)": 321.4}, {"member": "GaCl2(NC4H8) (X = NC4H8, pyrrolidino)", "ωB97M-V": 298.7, "PBE0-D3(BJ)": 285.6, "r²SCAN-D4": 274.0, "ωB97M(2)": 313.3, "CCSD(T)": 317.0}, {"member": "GaCl2(NSi2H6) (X = NSi2H6, disilylamido)", "ωB97M-V": 379.6, "PBE0-D3(BJ)": 366.8, "r²SCAN-D4": 354.0, "ωB97M(2)": 394.4, "CCSD(T)": 398.3}, {"member": "GaCl2(hmds) (X = hmds, bis(trimethylsilyl)amido)", "ωB97M-V": 383.1, "PBE0-D3(BJ)": 370.7, "r²SCAN-D4": 357.0, "ωB97M(2)": 394.4, "CCSD(T)": 398.3}, {"member": "GaCl2(OH) (X = OH, hydroxo)", "ωB97M-V": 410.5, "PBE0-D3(BJ)": 398.7, "r²SCAN-D4": 400.2, "ωB97M(2)": 421.3, "CCSD(T)": 423.1}, {"member": "GaCl2(OMe) (X = OMe, methoxo)", "ωB97M-V": 347.4, "PBE0-D3(BJ)": 332.4, "r²SCAN-D4": 330.3, "ωB97M(2)": 362.3, "CCSD(T)": 368.9}, {"member": "GaCl2(OiPr) (X = OiPr, isopropoxo)", "ωB97M-V": 359.9, "PBE0-D3(BJ)": 344.5, "r²SCAN-D4": 342.3, "ωB97M(2)": 374.6, "CCSD(T)": 380.6}, {"member": "GaCl2(OtBu) (X = OtBu, tert-butoxo)", "ωB97M-V": 360.9, "PBE0-D3(BJ)": 345.4, "r²SCAN-D4": 342.5, "ωB97M(2)": 374.9, "CCSD(T)": 381.0}, {"member": "GaCl2(OCH2CF3) (X = OCH2CF3, 2,2,2-trifluoroethoxo)", "ωB97M-V": 362.4, "PBE0-D3(BJ)": 345.0, "r²SCAN-D4": 343.9, "ωB97M(2)": 375.9, "CCSD(T)": 382.5}, {"member": "GaCl2(OPh) (X = OPh, phenoxo)", "ωB97M-V": 282.4, "PBE0-D3(BJ)": 270.8, "r²SCAN-D4": 265.0, "ωB97M(2)": 295.2, "CCSD(T)": 297.3}, {"member": "GaCl2(OSiH3) (X = OSiH3, siloxo)", "ωB97M-V": 421.8, "PBE0-D3(BJ)": 407.5, "r²SCAN-D4": 403.8, "ωB97M(2)": 436.1, "CCSD(T)": 442.5}, {"member": "GaCl2(OSiMe3) (X = OSiMe3, trimethylsiloxo)", "ωB97M-V": 427.4, "PBE0-D3(BJ)": 412.8, "r²SCAN-D4": 407.8, "ωB97M(2)": 441.1, "CCSD(T)": 447.8}, {"member": "GaCl2(SH) (X = SH, sulfanyl)", "ωB97M-V": 333.6, "PBE0-D3(BJ)": 330.2, "r²SCAN-D4": 326.5, "ωB97M(2)": 339.9, "CCSD(T)": 339.2}, {"member": "GaCl2(SMe) (X = SMe, methanethiolato)", "ωB97M-V": 314.0, "PBE0-D3(BJ)": 309.4, "r²SCAN-D4": 305.6, "ωB97M(2)": 321.8, "CCSD(T)": 323.0}, {"member": "GaCl2(StBu) (X = StBu, tert-butanethiolato)", "ωB97M-V": 322.1, "PBE0-D3(BJ)": 317.8, "r²SCAN-D4": 313.0, "ωB97M(2)": 329.6, "CCSD(T)": 330.9}, {"member": "GaCl2(O2CH) (X = O2CH, formato)", "note": "CCSD(T) is unsure for O2CH, whose T1 diagnostic is 0.050. The DFT code warned of O2CH in CCSD(T) (other roots, reference not lowest), so that method's value is less sure.", "ωB97M-V": 443.0, "PBE0-D3(BJ)": 414.7, "r²SCAN-D4": 399.9, "ωB97M(2)": 450.6, "CCSD(T)": 457.2}, {"member": "GaCl2(OAc) (X = OAc, acetato)", "note": "The DFT code warned of OAc in CCSD(T) (other roots, reference not lowest), so that method's value is less sure.", "ωB97M-V": 448.5, "PBE0-D3(BJ)": 421.3, "r²SCAN-D4": 408.7, "ωB97M(2)": 453.7, "CCSD(T)": 458.5}, {"member": "GaCl2(acac) (X = acac, acetylacetonato)", "ωB97M-V": 430.8, "PBE0-D3(BJ)": 422.4, "r²SCAN-D4": 424.1, "ωB97M(2)": 443.7, "CCSD(T)": 443.3}, {"member": "GaCl2(hfac) (X = hfac, hexafluoroacetylacetonato)", "ωB97M-V": 423.3, "PBE0-D3(BJ)": 416.8, "r²SCAN-D4": 418.9, "ωB97M(2)": 436.2, "CCSD(T)": 436.6}, {"member": "GaCl2(Me-amd) (X = Me-amd, N,N'-dimethylacetamidinato)", "note": "The DFT code warned of Me-amd in CCSD(T) (reference not lowest), so that method's value is less sure.", "ωB97M-V": 397.0, "PBE0-D3(BJ)": 386.5, "r²SCAN-D4": 376.5, "ωB97M(2)": 412.4, "CCSD(T)": 412.7}, {"member": "GaCl2(iPr-amd) (X = iPr-amd, N,N'-diisopropylacetamidinato)", "ωB97M-V": 412.8, "PBE0-D3(BJ)": 402.2, "r²SCAN-D4": 391.3, "ωB97M(2)": 426.7, "CCSD(T)": 427.7}, {"member": "GaCl2(dmae) (X = dmae, 2-dimethylaminoethoxo)", "note": "ωB97M-V's reaction energy is 29 kJ/mol below CCSD(T)'s 508 (both electronic), so the main value is unsure.", "ωB97M-V": 464.3, "PBE0-D3(BJ)": 436.2, "r²SCAN-D4": 421.8, "ωB97M(2)": 481.1, "CCSD(T)": 493.2}, {"member": "GaCl2(dmp) (X = dmp, 3-dimethylaminopropyl)", "ωB97M-V": 408.5, "PBE0-D3(BJ)": 393.2, "r²SCAN-D4": 380.6, "ωB97M(2)": 420.9, "CCSD(T)": 423.3}], "agreement": {"margin": 4.0, "all methods": {"on_each_member's_sign": {"agree": 55, "disagree": 0}, "on_each_pair's_order": {"agree": 1337, "disagree": 43, "too_close_to_tell": 105}}, "PBE0-D3(BJ) against ωB97M-V": {"on_each_member's_sign": {"agree": 55, "disagree": 0}, "on_each_pair's_order": {"agree": 1386, "disagree": 8, "too_close_to_tell": 91}, "mean_difference": -11.4, "mean_absolute_difference_as_percent_of_the_mean_size": 3.5, "mean_absolute_difference_in_changes_between_members_as_percent_of_their_mean_size": 9.6}, "r²SCAN-D4 against ωB97M-V": {"on_each_member's_sign": {"agree": 55, "disagree": 0}, "on_each_pair's_order": {"agree": 1361, "disagree": 22, "too_close_to_tell": 102}, "mean_difference": -20.1, "mean_absolute_difference_as_percent_of_the_mean_size": 6.0, "mean_absolute_difference_in_changes_between_members_as_percent_of_their_mean_size": 15.6}, "ωB97M(2) against ωB97M-V": {"on_each_member's_sign": {"agree": 55, "disagree": 0}, "on_each_pair's_order": {"agree": 1389, "disagree": 3, "too_close_to_tell": 93}, "mean_difference": 10.3, "mean_absolute_difference_as_percent_of_the_mean_size": 3.0, "mean_absolute_difference_in_changes_between_members_as_percent_of_their_mean_size": 6.7}, "CCSD(T) against ωB97M-V": {"on_each_member's_sign": {"agree": 55, "disagree": 0}, "on_each_pair's_order": {"agree": 1381, "disagree": 6, "too_close_to_tell": 98}, "mean_difference": 12.8, "mean_absolute_difference_as_percent_of_the_mean_size": 3.8, "mean_absolute_difference_in_changes_between_members_as_percent_of_their_mean_size": 9.4}}}, {"quantity": "the length of the bond that breaks, in Å", "methods_and_checks": ["Relaxed in PBE0-D3(BJ), in the DFT code. On 33 measured gas-phase bond lengths, PBE0-D3(BJ) is off by a mean of 0.009 Å (0.5%), and passes the marks that were set beforehand."], "members": [{"member": "GaHCl2 (X = H)", "PBE0-D3(BJ)": 1.528}, {"member": "GaMeCl2 (X = Me)", "PBE0-D3(BJ)": 1.93}, {"member": "GaEtCl2 (X = Et)", "PBE0-D3(BJ)": 1.943}, {"member": "Ga(nPr)Cl2 (X = nPr, propyl)", "PBE0-D3(BJ)": 1.945}, {"member": "Ga(iPr)Cl2 (X = iPr, isopropyl)", "PBE0-D3(BJ)": 1.958}, {"member": "Ga(nBu)Cl2 (X = nBu, butyl)", "PBE0-D3(BJ)": 1.943}, {"member": "Ga(iBu)Cl2 (X = iBu, isobutyl)", "PBE0-D3(BJ)": 1.948}, {"member": "Ga(tBu)Cl2 (X = tBu, tert-butyl)", "PBE0-D3(BJ)": 1.971}, {"member": "Ga(CH2tBu)Cl2 (X = CH2tBu, neopentyl)", "PBE0-D3(BJ)": 1.945}, {"member": "Ga(CH2SiMe3)Cl2 (X = CH2SiMe3, trimethylsilylmethyl)", "PBE0-D3(BJ)": 1.921}, {"member": "Ga(CH2Ph)Cl2 (X = CH2Ph, benzyl)", "PBE0-D3(BJ)": 1.951}, {"member": "Ga(CF3)Cl2 (X = CF3, trifluoromethyl)", "PBE0-D3(BJ)": 2.012}, {"member": "Ga(vinyl)Cl2 (X = vinyl, vinyl)", "PBE0-D3(BJ)": 1.915}, {"member": "GaPhCl2 (X = Ph)", "PBE0-D3(BJ)": 1.916}, {"member": "Ga(SiH3)Cl2 (X = SiH3, silyl)", "PBE0-D3(BJ)": 2.382}, {"member": "Ga(SiMe3)Cl2 (X = SiMe3, trimethylsilyl)", "PBE0-D3(BJ)": 2.4}, {"member": "Ga(SiCl3)Cl2 (X = SiCl3, trichlorosilyl)", "PBE0-D3(BJ)": 2.385}, {"member": "Ga(GeH3)Cl2 (X = GeH3, germyl)", "PBE0-D3(BJ)": 2.408}, {"member": "GaFCl2 (X = F)", "PBE0-D3(BJ)": 1.725}, {"member": "GaCl2Br (X = Br)", "PBE0-D3(BJ)": 2.243}, {"member": "GaCl2I (X = I)", "PBE0-D3(BJ)": 2.443}, {"member": "GaCl2(NCO) (X = NCO, isocyanato)", "PBE0-D3(BJ)": 1.802}, {"member": "GaCl2(NH2) (X = NH2, amido)", "PBE0-D3(BJ)": 1.783}, {"member": "GaCl2(NHMe) (X = NHMe, methylamido)", "PBE0-D3(BJ)": 1.781}, {"member": "GaCl2(NHEt) (X = NHEt, ethylamido)", "PBE0-D3(BJ)": 1.782}, {"member": "GaCl2(NHiPr) (X = NHiPr, isopropylamido)", "PBE0-D3(BJ)": 1.78}, {"member": "GaCl2(NHtBu) (X = NHtBu, tert-butylamido)", "PBE0-D3(BJ)": 1.784}, {"member": "GaCl2(NMe2) (X = NMe2, dimethylamido)", "PBE0-D3(BJ)": 1.785}, {"member": "GaCl2(NEtMe) (X = NEtMe, ethylmethylamido)", "PBE0-D3(BJ)": 1.786}, {"member": "GaCl2(NEt2) (X = NEt2, diethylamido)", "PBE0-D3(BJ)": 1.786}, {"member": "GaCl2(NiPr2) (X = NiPr2, diisopropylamido)", "PBE0-D3(BJ)": 1.79}, {"member": "GaCl2(NC4H8) (X = NC4H8, pyrrolidino)", "PBE0-D3(BJ)": 1.78}, {"member": "GaCl2(NSi2H6) (X = NSi2H6, disilylamido)", "PBE0-D3(BJ)": 1.809}, {"member": "GaCl2(hmds) (X = hmds, bis(trimethylsilyl)amido)", "PBE0-D3(BJ)": 1.81}, {"member": "GaCl2(OH) (X = OH, hydroxo)", "PBE0-D3(BJ)": 1.756}, {"member": "GaCl2(OMe) (X = OMe, methoxo)", "PBE0-D3(BJ)": 1.749}, {"member": "GaCl2(OiPr) (X = OiPr, isopropoxo)", "PBE0-D3(BJ)": 1.75}, {"member": "GaCl2(OtBu) (X = OtBu, tert-butoxo)", "PBE0-D3(BJ)": 1.748}, {"member": "GaCl2(OCH2CF3) (X = OCH2CF3, 2,2,2-trifluoroethoxo)", "PBE0-D3(BJ)": 1.77}, {"member": "GaCl2(OPh) (X = OPh, phenoxo)", "PBE0-D3(BJ)": 1.763}, {"member": "GaCl2(OSiH3) (X = OSiH3, siloxo)", "PBE0-D3(BJ)": 1.747}, {"member": "GaCl2(OSiMe3) (X = OSiMe3, trimethylsiloxo)", "PBE0-D3(BJ)": 1.738}, {"member": "GaCl2(SH) (X = SH, sulfanyl)", "PBE0-D3(BJ)": 2.164}, {"member": "GaCl2(SMe) (X = SMe, methanethiolato)", "PBE0-D3(BJ)": 2.157}, {"member": "GaCl2(StBu) (X = StBu, tert-butanethiolato)", "PBE0-D3(BJ)": 2.155}]}]}